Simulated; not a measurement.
{"formula": "C19H16FeOS", "space_group": "P1", "property": "spin–orbit splittings at the band edges", "method": {"name": "r²SCAN with spin–orbit coupling", "program": "dft", "known_error": "In our tests on 11 semiconductors with no atom heavier than tellurium, r²SCAN's split-off energies were typically 5% under the measured ones (in Carrier and Wei, arXiv:cond-mat/0403409), while its gaps are usually too narrow, and its spin splittings have had only one test against measurement (Sakano et al., arXiv:1205.3005)."}, "notes": ["The bands, and so the gap, were made self-consistent with spin–orbit coupling, with no atom moved.", "Coordinates of k are in the reciprocal axes of the conventional cell.", "The remaining notes are on the crystal's structure and ground state.", "In a crystal of molecules, the gap in r²SCAN+rVV10 was typically 35 to 45% narrower than by G₀W₀ in our tests."], "values": {"r²SCAN_gap_without_the_coupling_eV": 2.73, "r²SCAN_gap_with_the_coupling_eV": 2.71, "valence_top_at": "zone-boundary point k = (0.5, 0, 0)", "conduction_bottom_at": "zone-boundary point k = (0.5, 0, 0)", "valence_spin_splitting_meV": 4, "valence_spin_splitting_coefficient_α_eV_Å": "under 0.05", "conduction_spin_splitting_meV": 0, "conduction_spin_splitting_coefficient_α_eV_Å": "under 0.05"}, "structure": {"cell": {"a": 7.379, "b": 9.562, "c": 11.251, "alpha": 96.63, "beta": 103.26, "gamma": 109.25}, "sites": [["Fe", "1a", -0.0061, -0.0018, -0.0028], ["Fe", "1a", 0.287, 0.5421, 0.5981], ["H", "1a", 0.0506, 0.6987, 0.6554], ["H", "1a", 0.0943, 0.3533, 0.3637], ["H", "1a", 0.1308, 0.2775, 0.1582], ["H", "1a", 0.1517, 0.2773, 0.6859], ["H", "1a", 0.1372, 0.6497, 0.3925], ["H", "1a", 0.1661, 0.7332, 0.075], ["H", "1a", 0.1821, 0.9724, 0.6544], ["H", "1a", 0.2068, 0.6147, 0.181], ["H", "1a", 0.3113, 0.2043, 0.9357], ["H", "1a", 0.3328, 0.936, 0.9781], ["H", "1a", 0.4014, 0.7903, 0.1912], ["H", "1a", 0.4133, 0.7672, 0.8154], ["H", "1a", 0.4366, 0.3378, 0.4945], ["H", "1a", 0.4777, 0.1524, 0.1467], ["H", "1a", 0.5043, 0.8143, 0.5451], ["H", "1a", 0.4919, 0.603, 0.2744], ["H", "1a", 0.5446, 0.0653, 0.7514], ["H", "1a", 0.6268, 0.4131, 0.7109], ["H", "1a", 0.6144, 0.8509, 0.0247], ["H", "1a", 0.6913, 0.6228, 0.61], ["H", "1a", 0.7197, 0.8506, 0.7644], ["H", "1a", 0.7608, 0.5098, 0.3441], ["H", "1a", 0.7231, 0.8498, 0.4057], ["H", "1a", 0.7825, 0.1486, 0.6262], ["H", "1a", 0.7386, 0.15, 0.0233], ["H", "1a", 0.9218, 0.4234, 0.1946], ["H", "1a", 0.8941, 0.7776, 0.4918], ["H", "1a", 0.8789, 0.9509, 0.558], ["H", "1a", 0.8836, 0.3958, 0.5742], ["H", "1a", 0.9233, 0.7952, 0.1604], ["H", "1a", 0.933, 0.1524, 0.8086], ["H", "1a", 0.9677, 0.7188, 0.8716], ["C", "1a", 0.0089, 0.8376, 0.8693], ["C", "1a", 0.0272, 0.4574, 0.6423], ["C", "1a", 0.033, 0.1603, 0.1427], ["C", "1a", 0.0948, 0.0438, 0.1875], ["C", "1a", 0.1154, 0.6179, 0.6846], ["C", "1a", 0.1675, 0.395, 0.7001], ["C", "1a", 0.1913, 0.0945, 0.9033], ["C", "1a", 0.2025, 0.9529, 0.9251], ["C", "1a", 0.2056, 0.0048, 0.4714], ["C", "1a", 0.2273, 0.4494, 0.4153], ["C", "1a", 0.2498, 0.6054, 0.4313], ["C", "1a", 0.2762, 0.6939, 0.1273], ["C", "1a", 0.2816, 0.0081, 0.5972], ["C", "1a", 0.2942, 0.0704, 0.2699], ["C", "1a", 0.3087, 0.6546, 0.7687], ["C", "1a", 0.3374, 0.0542, 0.3982], ["C", "1a", 0.3422, 0.5172, 0.7795], ["C", "1a", 0.4092, 0.4409, 0.486], ["C", "1a", 0.4454, 0.6931, 0.5123], ["C", "1a", 0.4663, 0.127, 0.2362], ["C", "1a", 0.4869, 0.5678, 0.0811], ["C", "1a", 0.4889, 0.0611, 0.6525], ["C", "1a", 0.5165, 0.4962, 0.8582], ["C", "1a", 0.5437, 0.5914, 0.5462], ["C", "1a", 0.5448, 0.103, 0.457], ["C", "1a", 0.557, 0.5654, 0.2062], ["C", "1a", 0.5699, 0.5137, 0.9924], ["C", "1a", 0.6225, 0.1079, 0.5836], ["C", "1a", 0.637, 0.44, 0.8086], ["C", "1a", 0.7124, 0.5131, 0.2462], ["C", "1a", 0.7295, 0.4653, 0.0377], ["C", "1a", 0.7613, 0.9347, 0.0727], ["C", "1a", 0.8022, 0.4643, 0.1636], ["C", "1a", 0.8269, 0.0928, 0.0724], ["C", "1a", 0.8699, 0.8803, 0.4715], ["C", "1a", 0.8776, 0.9075, 0.8119], ["C", "1a", 0.9259, 0.9045, 0.1429], ["C", "1a", 0.9903, 0.0663, 0.8336], ["O", "1a", 0.0091, 0.9585, 0.4111], ["O", "1a", 0.3424, 0.6219, 0.037], ["S", "1a", 0.6812, 0.1602, 0.3531], ["S", "1a", 0.816, 0.4074, 0.9173]], "relaxed_in": "r²SCAN+rVV10", "starting_structure": "a measured one from the Crystallography Open Database"}, "ground_state": {"method": "r²SCAN+rVV10", "program": "dft", "energy_above_hull_meV_per_atom": 226, "magnetic_order": "none"}, "notes_on_the_results": {"notes": ["Without the coupling, the valence edge at the zone-boundary point k = (0.5, 0, 0) has three levels within 70 meV. With it, the second pair of levels there lies 31 meV lower than the first, and the third 110 meV lower. The closest fit to one threefold level has a split-off energy of 78 meV. That doesn't count as a value, since without the coupling another level lies only 26 meV beyond them, and may be among those pairs.", "Without the coupling, the conduction edge isn't a threefold level that lies clear of the other bands, so it gets no split-off energy.", "Spins at the valence edge: the band's two branches lie 3.9 meV apart. The edge lies 0.119 Å⁻¹ from the zone-boundary point k = (0.5, 0, 0), where time reversal makes them meet, and under 1 meV higher than the band there. Near that point they have no splitting that is linear in k, or one with a coefficient under 0.05 eV Å. The fit gives about 0.025, which is too small to be resolved here.", "Spins at the conduction edge: the band's two branches lie within 1 meV of each other. Near the zone-boundary point k = (0.5, 0, 0) they have no splitting that is linear in k, or one with a coefficient under 0.05 eV Å."]}, "run_times": {"this_property": ["r²SCAN single point, 2 runs (76 atoms): 20 s (18 k-points) and 38 s (60 k-points) on 16 vCPUs (AMD EPYC).", "r²SCAN single point with band energies, 2 runs (76 atoms, 18 k-points): 35 s (bands at 31 k-points) and 89 s (bands at 95 k-points) on 16 vCPUs (AMD EPYC).", "r²SCAN+SOC single point with band energies (76 atoms, 18 k-points, with a search for the band edges over many further k-points): 3.2 min on 16 vCPUs (AMD EPYC).", "Together these used 1.7 vCPU-hours."]}}